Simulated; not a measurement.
{"formula": "RbBaPS4", "space_group": "Pnma", "property": "effective masses", "method": {"name": "r²SCAN+rVV10 without spin–orbit coupling or phonons, as the bare bands' conductivity masses, averaged over each edge's carriers at 300 K", "program": "The DFT code and BoltzTraP2 26.3.1", "known_error": "In our tests against HSE06 with spin–orbit coupling, r²SCAN's mean masses were 8% off for the electrons of 12 semiconductors and 13% off for the holes of nine, which were mostly too light."}, "notes": ["A carrier's mass is the harmonic mean over directions.", "The distance to the next band is the least at one k-point, among the states within 0.1 eV of the edge.", "Coordinates of k are in the reciprocal axes of the conventional cell.", "The remaining notes are on the crystal's structure and ground state.", "The gap in r²SCAN+rVV10 is typically 20 to 30% too narrow, by our tests."], "structure": {"cell": {"a": 11.433, "b": 6.711, "c": 10.051}, "sites": [["Rb", "4c", 0.0853, 0.25, 0.1558], ["Ba", "4c", 0.1496, 0.25, 0.6041], ["P", "4c", 0.3153, 0.25, 0.892], ["S", "4c", 0.4095, 0.25, 0.0658], ["S", "4c", 0.4202, 0.25, 0.7266], ["S", "8d", 0.213, 0.0018, 0.8831]], "relaxed_in": "r²SCAN+rVV10", "starting_structure": "a calculated one from the Materials Project"}, "values": {"electron_mass_mₑ": 0.72, "electron_masses_by_direction_mₑ": {"along b": 0.56, "along c": 0.72, "along a": 0.99}, "electron_density_of_states_mass_mₑ": 0.71, "effective_density_of_conduction_states_at_300_K_per_cm3": 1.5e+19, "conduction_bottom_at": "Γ", "distance_to_the_next_conduction_band_eV": 0.29, "hole_mass_mₑ": 1.3, "hole_masses_by_direction_mₑ": {"along b": 0.56, "along a": 2.2, "along c": 9.9}, "hole_density_of_states_mass_mₑ": 2.7, "effective_density_of_valence_states_at_300_K_per_cm3": 1.1e+20, "valence_top_at": "near k = (0, 0, 0.33)", "distance_to_the_next_valence_band_eV": 0.0}, "ground_state": {"method": "r²SCAN+rVV10", "program": "dft", "energy_above_hull_meV_per_atom": 0, "magnetic_order": "none"}, "run_times": {"this_property": ["r²SCAN+rVV10 single point with band energies, 6 runs (28 atoms, 12 k-points): from 11 s (bands at 20 k-points) to 57 s (bands at 320 k-points) on 16 vCPUs (AMD EPYC), summing to 3.6 min.", "r²SCAN+rVV10 single point with band energies (28 atoms, 12 k-points, bands at 1 k-point): 18 s on 4 vCPUs (AMD EPYC).", "BoltzTraP2, band interpolation and Boltzmann transport (28 atoms, 7 bands, 363 irreducible k-points): 6 s on 4 vCPUs (AMD EPYC).", "Together these used 59 vCPU-minutes."]}}